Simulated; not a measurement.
{"formula": "Sc4AuSiC2", "space_group": "P-6m2", "property": "relaxed structure and formation energy", "method": {"name": "r²SCAN", "program": "dft", "known_error": "On alloys and other crystals with few anions or none in our tests, it missed measured formation enthalpies by 0.05 eV per atom and volumes by 1.5% on average. Its competing phases and elements may have used any of our builds. Put on one zero, their energies agreed within 0.13 meV per atom in nine of ten, but about one magnetic run in fifty ended in another state."}, "notes": ["A learned potential took the relaxation's first steps, and DFT finished it. No distortion of lower symmetry was looked for, except any that an order of spins or orbitals brings, so the crystal may be unstable against one.", "The values with spin–orbit coupling rest on a further run, with no atom moved. All the others leave it out.", "The hull is built from a list of measured and predicted phases of these elements, in the same method. Most of those were relaxed by a learned potential and then loosely by DFT, which in a few left the potential's cell as it was.", "In our tests the cohesive energies of 22 transition metals missed by 0.4 eV per atom on average, and a compound carries its elements' errors in proportion.", "The states at the Fermi level are averaged over about 0.1 eV.", "A label such as Sc1 counts that element's sites, in the structure's order.", "Our list of phases has no other structure of this formula, so none was compared."], "caution": "Some of these results are doubtful; see the notes after them.", "values": {"formation_energy_eV_per_atom": -0.67, "energy_above_hull_meV_per_atom": 72, "cohesive_energy_eV_per_atom": 5.6, "band_gap_eV": 0.0, "states_at_fermi_level_per_eV_per_atom": 0.51, "unenhanced_sommerfeld_coefficient_mJ_per_K2_per_mol_of_atoms": 1.2, "density_g_per_cm3": 5.39, "volume_Å3_per_atom": 16.52, "magnetic_order": "none", "kind_of_order_is_decided_in_this_method": false, "list_of_orders": [{"order": "parallel spins", "energy_meV_per_magnetic_atom": 0}, {"order": "no moments", "energy_meV_per_magnetic_atom": 2.6}], "formation_energy_with_spin_orbit_eV_per_atom": -0.669, "band_gap_with_spin_orbit_eV": 0.0, "states_at_fermi_level_with_spin_orbit_per_eV_per_atom": 0.49, "dimensions_of_bonding": 3, "is_polar": false, "nearest_neighbours_Å": {"Sc–C": 2.25, "Sc–Si": 2.88, "Sc–Au": 2.92}, "neighbours": {"Sc1": "3 C at 2.34 Å, 3 Si at 2.88 Å and 9 Sc (3 at 3.12 and 6 at 3.37 Å)", "Sc2": "3 C at 2.25 Å, 3 Au at 2.92 Å and 9 Sc (3 at 3.12 and 6 at 3.37 Å)", "Au": "6 Sc at 2.92 Å and 6 Au at 3.37 Å", "Si": "6 Sc at 2.88 Å [distorted trigonal prism]", "C": "6 Sc (3 at 2.25 and 3 at 2.34 Å) [CSc₆ octahedron, angles 86 to 97°]"}, "shortest_distances_of_other_pairs_Å": {"Si–Si": 3.37}, "lowest_mixture_of_other_formulas": [{"formula": "Sc3SiC", "space_group": "Pm-3m", "share_of_atoms": 0.5, "formation_energy_eV_per_atom": -0.78, "structure_is_by_analogy": true}, {"formula": "Sc3C4", "space_group": "P4/mnc", "share_of_atoms": 0.263, "formation_energy_eV_per_atom": -0.554, "structure_is_from": "the Materials Project"}, {"formula": "ScAu2", "space_group": "I4/mmm", "share_of_atoms": 0.188, "formation_energy_eV_per_atom": -0.874, "structure_is_from": "the Materials Project"}, {"formula": "ScSi", "space_group": "Cmcm", "share_of_atoms": 0.05, "formation_energy_eV_per_atom": -0.87, "structure_is_from": "the Materials Project"}], "energy_above_that_mixture_meV_per_atom": 72}, "structure": {"cell": {"a": 3.367, "c": 13.463}, "sites": [["Sc", "2g", 0, 0, 0.3426], ["Sc", "2h", "1/3", "2/3", 0.1616], ["Au", "1a", 0, 0, 0], ["Si", "1d", "1/3", "2/3", 0.5], ["C", "2i", "2/3", "1/3", 0.246]], "relaxed_in": "r²SCAN", "before_relaxation": {"source": "a calculated one from the Open Quantum Materials Database", "space_group": "P-6m2", "cell": {"a": 3.357, "c": 13.641}, "sites": [["Sc", "2g", 0, 0, 0.3425], ["Sc", "2h", "1/3", "2/3", 0.1633], ["Au", "1a", 0, 0, 0], ["Si", "1d", "1/3", "2/3", 0.5], ["C", "2i", "2/3", "1/3", 0.2478]]}}, "notes_on_the_results": {"notes": ["Through its 3 C, each Sc shares edges with 3 Sc, and corners with 9 Sc (Sc–C–Sc 92 to 177°). That count leaves out Au and Si.", "The formation energy is relative to hcp Sc (ferromagnetic in r²SCAN, unlike the real metal; the moments lower that metal by about 40 meV per Sc atom), fcc Au, diamond Si and graphite.", "The magnetic order is undecided, since the lowest states are too close to rank with confidence. One of them has a net moment of 0.3 μB per formula unit, and the values are for another.", "This is the lowest state found from seven collinear starts. The list's distances and energies, per magnetic atom, are from rougher runs with fewer k-points, on the structure relaxed from parallel spins. With the two compared states relaxed and with the full k-points, this state lies 0.7 meV per magnetic atom below parallel spins. The atoms that count as magnetic here are half of the Sc."]}, "run_times": {"relaxation_and_ground_state": ["The learned potential PET-MAD, first guess at the structure, which DFT may not use (8 atoms): 13 s on 4 vCPUs (AMD EPYC).", "r²SCAN single point, 10 runs (8 atoms): from 9 s (363 k-points, light settings) to 40 s (900 k-points, spin-polarised) on 4 vCPUs (AMD EPYC), summing to 3.6 min.", "r²SCAN single point, 2 runs (16 atoms, 288 k-points, spin-polarised, light settings): 38 to 64 s each on 16 vCPUs (AMD EPYC).", "r²SCAN relaxation (8 atoms, 363 k-points, spin-polarised, 8 steps): 61 s on 16 vCPUs (AMD EPYC).", "r²SCAN relaxation (8 atoms, 363 k-points, 5 steps): 19 s on 4 vCPUs (AMD EPYC).", "r²SCAN single point with band energies (8 atoms, 432 k-points, bands at 148 k-points): 22 s on 4 vCPUs (AMD EPYC).", "r²SCAN single point with density of states (8 atoms, 243 k-points, 1,944-point k-mesh for the density of states): 16 s on 4 vCPUs (AMD EPYC).", "r²SCAN+SOC single point with density of states (8 atoms, 243 k-points, 1,944-point k-mesh for the density of states): 20 s on 16 vCPUs (AMD EPYC).", "Together these used 68 vCPU-minutes."]}}